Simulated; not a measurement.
{"formula": "Sr2Pd2ZnGa", "space_group": "Ibam", "property": "relaxed structure and formation energy", "method": {"name": "r²SCAN", "program": "dft", "known_error": "On alloys and other crystals with few anions or none in our tests, it missed measured formation enthalpies by 0.05 eV per atom and volumes by 1.5% on average. Its competing phases and elements may have used any of our builds. Put on one zero, their energies agreed within 0.13 meV per atom in nine of ten, but about one magnetic run in fifty ended in another state."}, "notes": ["A learned potential took the relaxation's first steps, and DFT finished it. No distortion of lower symmetry was looked for, except any that an order of spins or orbitals brings, so the crystal may be unstable against one.", "The hull is built from a list of measured and predicted phases of these elements, in the same method. Most of those were relaxed by a learned potential and then loosely by DFT, which in a few left the potential's cell as it was.", "In our tests the cohesive energies of 22 transition metals missed by 0.4 eV per atom on average, and a compound carries its elements' errors in proportion.", "The states at the Fermi level are averaged over about 0.1 eV.", "Our list of phases has no other structure of this formula, so none was compared."], "values": {"formation_energy_eV_per_atom": -0.573, "energy_above_hull_meV_per_atom": 74, "cohesive_energy_eV_per_atom": 3.26, "band_gap_eV": 0.0, "states_at_fermi_level_per_eV_per_atom": 0.54, "unenhanced_sommerfeld_coefficient_mJ_per_K2_per_mol_of_atoms": 1.27, "density_g_per_cm3": 6.06, "volume_Å3_per_atom": 23.9, "magnetic_order": "none", "dimensions_of_bonding": 3, "is_polar": false, "nearest_neighbours_Å": {"Pd–Ga": 2.56, "Pd–Zn": 2.61, "Sr–Zn": 3.25}, "neighbours": {"Sr": "2 Zn at 3.25 Å, 6 Pd at 3.27 to 3.67 Å, 2 Ga at 3.28 Å and 4 Sr (2 at 3.93 and 2 at 4.02 Å)", "Pd": "2 Ga at 2.56 Å, 2 Zn at 2.61 Å and 5 Sr at 3.27 to 3.49 Å", "Zn": "4 Pd at 2.61 Å, 2 Ga at 3.11 Å, 2 Zn at 3.22 Å and 4 Sr at 3.25 Å", "Ga": "4 Pd at 2.56 Å, 2 Zn at 3.11 Å, 2 Ga at 3.22 Å and 4 Sr at 3.28 Å"}, "shortest_distances_of_other_pairs_Å": {"Pd–Pd": 3.98}, "lowest_mixture_of_other_formulas": [{"formula": "SrPdGa", "space_group": "P2_1/c", "share_of_atoms": 0.5, "formation_energy_eV_per_atom": -0.72, "structure_is_by_analogy": true}, {"formula": "SrPdZn", "space_group": "P6_3/mmc", "share_of_atoms": 0.5, "formation_energy_eV_per_atom": -0.573, "structure_is_from": "Alexandria"}], "energy_above_that_mixture_meV_per_atom": 74}, "structure": {"cell": {"a": 6.22, "b": 14.324, "c": 6.439}, "sites": [["Sr", "8j", 0.2463, 0.166, 0], ["Pd", "8j", 0.2429, 0.4098, 0], ["Zn", "4a", 0, 0, 0.25], ["Ga", "4b", 0.5, 0, 0.25]], "relaxed_in": "r²SCAN", "before_relaxation": {"source": "a calculated one from the Alexandria database", "space_group": "Ibam", "cell": {"a": 6.363, "b": 14.264, "c": 6.427}, "sites": [["Sr", "8j", 0.2465, 0.1665, 0], ["Pd", "8j", 0.2425, 0.4063, 0], ["Zn", "4a", 0, 0, 0.25], ["Ga", "4b", 0.5, 0, 0.25]]}}, "notes_on_the_results": {"notes": ["The formation energy is relative to fcc Sr (ferromagnetic in r²SCAN, unlike the real metal; the moments lower that metal by about 8 meV per Sr atom), fcc Pd (ferromagnetic in r²SCAN, unlike the real metal; the moments lower that metal by about 10 meV per Pd atom), hcp Zn and α-Ga.", "No lower state came from starting with parallel spins."]}, "run_times": {"relaxation_and_ground_state": ["The learned potential PET-MAD, first guess at the structure, which DFT may not use (12 atoms): 9 s on 4 vCPUs (Intel Xeon).", "r²SCAN single point, 4 runs (12 atoms): from 8 s (120 k-points, light settings) to 26 s (32 k-points, spin-polarised) on 4 vCPUs, summing to 64 s.", "r²SCAN single point (12 atoms, 320 k-points): 9 s on 16 vCPUs (AMD EPYC).", "r²SCAN relaxation, 2 runs (12 atoms, 6 steps): 16 s (147 k-points) and 19 s (320 k-points) on 16 vCPUs (AMD EPYC).", "r²SCAN single point with band energies (12 atoms, 160 k-points, bands at 169 k-points): 24 s on 16 vCPUs (Intel Xeon).", "Together these used 23 vCPU-minutes."]}}